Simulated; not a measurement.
{"formula": "KGdGeS4", "space_group": "P2_1", "property": "lattice thermal conductivity", "of": {"temperature_K": 300}, "method": {"name": "the phonons' Boltzmann equation with three-phonon, four-phonon and isotope scattering but none by spins, and wave-like tunnelling between branches, on forces from r²SCAN+rVV10", "program": "The DFT code, phono3py 4.13 and FourPhonon 1.3, with our own scripts for the force constants", "known_error": "In our test of r²SCAN near 300 K on 44 crystals that are bonded in three dimensions, it lay typically 13% above single crystals' measured values and 50% above polycrystals', and one in ten was off by a factor of 2. None of those was a metal or a magnet, or held hydrogen."}, "notes": ["The crystal is taken as perfectly ordered, and any mixing of its elements on one kind of site, as in a solid solution, would usually lower the conductivity, and greatly if their masses differ widely.", "The conductivity is a mean over directions, for the perfect lattice as it is at 0 K, whether or not that survives to this temperature.", "The force constants were fitted to the forces in 142 randomly displaced supercells, with Born charges found by perturbation theory with PBEsol, on the crystal as relaxed in that.", "The forces are those of the antiferromagnetic state that was calculated, at 0 K. Heat that the spins carry is left out, and so is their scattering of phonons. That scattering would lower the lattice's part, above all where the spins are disordered. In our test at 300 K, MnF₂, MnO and MnTe, and NiO and Fe₂O₃ with a U, came out at 0.7 to 1.4 times their measured conductivities, but Cr₂O₃ at 3.4 times.", "The strongest bonds set the cubic forces' share, which says little of a loosely held atom.", "The carriers' medians are weighted by the heat that each mode carries, and that of the free path needn't be the product of the other two. These medians follow whichever modes still carry the heat, so more scattering can raise them.", "The carriers' speed along a direction is only its part that way, and the figures that name no direction are of the mean.", "Branches are counted from the lowest at each wavevector.", "The phonons' mesh has 567 wavevectors, and a listed mode's share of the heat is that of all its equivalent wavevectors together. The modes nearest Γ also stand for the longer waves that the mesh misses, so their shares, and those of the lowest frequencies, depend on the mesh.", "Tunnelling between branches is in the conductivity, and is left out of the shares of the heat and of the medians.", "The heat capacity and the diffusivity too are the vibrations' alone.", "Wavevectors q are in the reciprocal axes of the conventional cell.", "The remaining notes are on the crystal's structure and ground state.", "The gap in r²SCAN+rVV10 is typically 20 to 30% too narrow, by our tests.", "r²SCAN+rVV10 can choose the wrong magnetic order, or give one to a crystal that really has none."], "caution": "The crystal's structure or ground state is in some doubt; see the notes after the results.", "values": {"conductivity_W_per_m_K": 1.1, "conductivity_by_axis_W_per_m_K": {"a": 1.5, "b": 1.2, "c": 0.65}, "principal_conductivities_W_per_m_K": [0.54, 1.2, 1.5], "isotopically_pure_conductivity_W_per_m_K": 1.1, "conductivity_in_100_nm_grains_W_per_m_K": 0.86, "conductivity_by_axis_within_one_100_nm_grain_W_per_m_K": {"a": 1.1, "b": 1.0, "c": 0.51}, "frequency_below_which_heat_is_carried_in_100_nm_grains_cm-1": {"50%": 39, "90%": 128}, "percent_of_heat_by_the_lowest_three_branches_in_100_nm_grains": 78, "lattice_thermal_diffusivity_mm2_per_s": 0.72, "isochoric_heat_capacity_MJ_per_m3_K": 1.51, "heat_carriers": {"median_free_path_nm": 18, "median_speed_km_per_s": 2.1, "median_lifetime_ps": 7.7, "percent_of_heat_capacity_that_carries_half_the_heat": 0.7}, "heat_carriers_along_the_best_direction": {"median_speed_km_per_s": 1.8, "median_lifetime_ps": 7.7, "percent_of_heat_capacity_that_carries_half_the_heat": 0.38}, "heat_carriers_along_the_worst_direction": {"median_speed_km_per_s": 1.1, "median_lifetime_ps": 12, "percent_of_heat_capacity_that_carries_half_the_heat": 0.23}, "frequency_below_which_heat_is_carried_cm-1": {"50%": 33, "90%": 89}, "percent_of_heat_by_frequency_cm-1": {"0 to 20": 16, "20 to 40": 45, "40 to 60": 23, "60 to 80": 5, "80 to 100": 2, "100 to 120": 1, "120 to 140": 1, "140 to 160": 1, "160 to 180": 1, "over 180": 5}, "percent_of_heat_by_branch": {"1": 24, "2": 29, "3": 30, "4": 3, "5": 1, "6": 1, "7 to 42": 12}, "modes_that_carry_the_most_heat": [{"branch": 3, "at": "q = (1/9, 0, 0)", "equivalent_wavevectors": 2, "frequency_cm-1": 25, "speed_km_per_s": 4.4, "lifetime_ps": 39, "percent_of_heat": 6.0}, {"branch": 3, "at": "q = (0, 1/9, 0)", "equivalent_wavevectors": 2, "frequency_cm-1": 24, "speed_km_per_s": 4.0, "lifetime_ps": 21, "percent_of_heat": 2.7}, {"branch": 2, "at": "q = (1/9, 1/9, 0)", "equivalent_wavevectors": 4, "frequency_cm-1": 22, "speed_km_per_s": 2.6, "lifetime_ps": 27, "percent_of_heat": 2.5}, {"branch": 3, "at": "q = (1/9, 1/9, 0)", "equivalent_wavevectors": 4, "frequency_cm-1": 31, "speed_km_per_s": 3.8, "lifetime_ps": 12, "percent_of_heat": 2.3}, {"branch": 3, "at": "q = (0, 1/9, 1/7)", "equivalent_wavevectors": 4, "frequency_cm-1": 27, "speed_km_per_s": 3.4, "lifetime_ps": 10, "percent_of_heat": 1.6}, {"branch": 3, "at": "q = (1/9, 1/9, −1/7)", "equivalent_wavevectors": 4, "frequency_cm-1": 35, "speed_km_per_s": 3.8, "lifetime_ps": 7.8, "percent_of_heat": 1.5}, {"branch": 2, "at": "q = (0, 1/9, 0)", "equivalent_wavevectors": 2, "frequency_cm-1": 12, "speed_km_per_s": 2.1, "lifetime_ps": 44, "percent_of_heat": 1.5}, {"branch": 2, "at": "q = (1/9, 1/9, −1/7)", "equivalent_wavevectors": 4, "frequency_cm-1": 24, "speed_km_per_s": 2.6, "lifetime_ps": 15, "percent_of_heat": 1.4}], "heat_capacity_weighted_anharmonic_linewidth_percent_of_frequency": 3.0, "cubic_forces_at_classical_thermal_displacements_percent_of_harmonic": 19, "four_phonon_percent_of_heat_carrying_phonons_scattering": 11, "tunnelling_percent_of_conductivity": 12}, "structure": {"cell": {"a": 6.497, "b": 6.655, "c": 8.528, "beta": 107.82}, "sites": [["K", "2a", 0.2378, 0, 0.437], ["Gd", "2a", 0.2701, 0.0151, 0.9472], ["Ge", "2a", 0.2788, 0.4811, 0.1794], ["S", "2a", 0.0785, 0.4787, 0.3428], ["S", "2a", 0.0707, 0.4206, 0.9252], ["S", "2a", 0.4726, 0.7418, 0.7749], ["S", "2a", 0.4847, 0.7519, 0.2085]], "relaxed_in": "r²SCAN+rVV10", "starting_structure": "a calculated one from the Materials Project"}, "ground_state": {"method": "r²SCAN+rVV10", "program": "dft", "energy_above_hull_meV_per_atom": 0, "magnetic_order": "antiferromagnetic", "kind_of_order_is_decided_in_this_method": false}, "notes_on_the_results": {"notes": ["The direction of the lowest principal value lies 3° from the normal to a and b.", "The conductivity would be 11% higher without four-phonon scattering, and unchanged in the relaxation-time approximation.", "Our own correction for the longest sound waves, which phono3py's mesh samples poorly, gives 13% of the conductivity.", "The grains' walls are taken to scatter every phonon. The conductivity in grains includes 0.13 W/(m K) of tunnelling, which was calculated again with the walls' scattering added to the modes' widths. The values by axis within one grain include tunnelling.", "Tunnelling isn't calculated again for the mean values without four-phonon scattering and with one isotope of each element, but is held at 0.13 W/(m K).", "By the fitted force constants, the lowest optical mode at Γ is 72 cm⁻¹, with 76% of its kinetic energy on K and 14% on Gd; and the lowest mode of the waves that double the cell, at q = (0, 0, 1/2), is 25 cm⁻¹, moving the atoms mostly along a, with 49% of its kinetic energy on Gd, 32% on S and 18% on Ge. Under 40 cm⁻¹ the fit can be off by tens of cm⁻¹, and can hide a weak instability. A mode can be low because its atoms are heavy, so these shares needn't show which atom is held most loosely.", "A separate calculation of its harmonic spectrum, by frozen waves, found no imaginary mode at its own wavevectors.", "The remaining notes are on the crystal's structure and ground state.", "The magnetic order is undecided, since the lowest states are too close to rank with confidence.", "The gap depends on the order: in r²SCAN+rVV10 and on the same k-points, another state, with a net moment of 7.0 μB per formula unit, has a gap that is 0.08 eV narrower."]}, "run_times": {"this_property": ["Drawing of randomly displaced supercells: 2 s on 4 vCPUs (Intel Xeon).", "r²SCAN+rVV10 single point, 146 runs (spin-polarised): from 12 s (42 atoms, 6 k-points) to 64 s (70 atoms, 12 k-points) on 16 vCPUs (AMD EPYC), summing to 73 min.", "PBEsol single point (14 atoms, 24 k-points, spin-polarised): 18 s on 4 vCPUs (AMD EPYC).", "PBEsol single point (14 atoms, 120 k-points, spin-polarised): 19 s on 16 vCPUs (AMD EPYC).", "PBEsol relaxation (14 atoms, 24 k-points, spin-polarised, 7 steps): 14 s on 16 vCPUs (AMD EPYC).", "PBEsol single point with band energies, 2 runs (14 atoms, 120 k-points, spin-polarised): 26 s (bands at 37 k-points) and 40 s (bands at 114 k-points) on 16 vCPUs (AMD EPYC).", "PBEsol DFPT permittivity and Born charges with their ground state (14 atoms, 48 k-points, further k-points of its own for the field's response, spin-polarised): 1.8 min on 16 vCPUs (AMD EPYC).", "phono3py and FourPhonon, phonon Boltzmann transport with three-phonon scattering and randomly sampled four-phonon processes, after a fit of force constants to given forces (14 atoms, 567 three-phonon q-points): 7.1 min on 16 vCPUs (AMD EPYC).", "Together these used 22 vCPU-hours."]}}